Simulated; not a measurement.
{"formula": "C2H3KN4O4", "space_group": "P2_1/c", "property": "spin–orbit splittings at the band edges", "method": {"name": "r²SCAN with spin–orbit coupling", "program": "dft", "known_error": "In our tests on 11 semiconductors with no atom heavier than tellurium, r²SCAN's split-off energies were typically 5% under the measured ones (in Carrier and Wei, arXiv:cond-mat/0403409), while its gaps are usually too narrow, and its spin splittings have had only one test against measurement (Sakano et al., arXiv:1205.3005)."}, "notes": ["The bands, and so the gap, were made self-consistent with spin–orbit coupling, with no atom moved.", "The crystal has an inversion, which with time reversal keeps every level twofold, so no band's spins are split.", "Coordinates of k are in the reciprocal axes of the conventional cell.", "The remaining notes are on the crystal's structure and ground state.", "The gap in r²SCAN+rVV10 is typically 20 to 30% too narrow, by our tests."], "caution": "The crystal's structure or ground state is in some doubt; see the notes after the results.", "structure": {"cell": {"a": 6.953, "b": 12.956, "c": 6.817, "beta": 104.86}, "sites": [["K", "4e", 0.2042, 0.1414, 0.4315], ["C", "4e", 0.1899, 0.6566, 0.4979], ["C", "4e", 0.3634, 0.6229, 0.4231], ["O", "4e", 0.1495, 0.5321, 0.1844], ["O", "4e", 0.2952, 0.1261, 0.0225], ["O", "4e", 0.4378, 0.2068, 0.8172], ["O", "4e", 0.461, 0.526, 0.1815], ["N", "4e", 0.0988, 0.7428, 0.4478], ["N", "4e", 0.1377, 0.5882, 0.6251], ["N", "4e", 0.3281, 0.5586, 0.257], ["N", "4e", 0.4494, 0.1515, 0.9721], ["H", "4e", 0.0001, 0.5932, 0.649], ["H", "4e", 0.1674, 0.7163, 0.8577], ["H", "4e", 0.2039, 0.5184, 0.6375]], "relaxed_in": "r²SCAN+rVV10", "starting_structure": "a measured one from the Crystallography Open Database"}, "values": {"r²SCAN_gap_without_the_coupling_eV": 2.39, "r²SCAN_gap_with_the_coupling_eV": 2.39, "valence_top_at": "near k = (0.08, 0, −0.21)", "conduction_bottom_at": "Γ", "valence_spin_splitting_meV": 0, "valence_spin_splitting_coefficient_α_eV_Å": 0, "conduction_spin_splitting_meV": 0, "conduction_spin_splitting_coefficient_α_eV_Å": 0}, "ground_state": {"method": "r²SCAN+rVV10", "program": "dft", "energy_above_hull_meV_per_atom": 574, "magnetic_order": "none"}, "notes_on_the_results": {"notes": ["Without the coupling, neither edge is a threefold level that lies clear of the other bands, so no split-off energy is given.", "The remaining notes are on the crystal's structure and ground state.", "Its volume ends 5% smaller than in the measured structure from which it began."]}, "run_times": {"this_property": ["r²SCAN single point, 2 runs (56 atoms): 9 s (18 k-points) and 17 s (72 k-points) on 16 vCPUs (AMD EPYC).", "r²SCAN single point with band energies, 3 runs (56 atoms, 18 k-points): from 11 s (bands at 23 k-points) to 26 s (bands at 75 k-points) on 16 vCPUs (AMD EPYC), summing to 51 s.", "r²SCAN+SOC single point with band energies (56 atoms, 18 k-points, with a search for the band edges over many further k-points): 33 s on 16 vCPUs (AMD EPYC).", "Together these used 29 vCPU-minutes."]}}